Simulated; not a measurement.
{"formula": "Co2VSn", "space_group": "Fm-3m", "property": "surface energy and work function", "of": {"face": "(1 0 0)", "terminations": ["2 Co, with VSn at 1.49 Å beneath it as cut", "VSn, with 2 Co at 1.49 Å beneath it as cut"]}, "method": {"name": "r²SCAN on a slab", "program": "dft", "known_error": "In our r²SCAN tests on four faces of Fe and Ni, work functions were 0.25 to 1.0 eV too low, and Fe's mean surface energy matched measurement; other magnets' are untested."}, "notes": ["Those differ slightly, which adds to the error of any difference between the runs, and can by itself fail a check.", "The surface stress is rough: in our test on one face of a metal, it went from 0.8 to 1.9 N/m with the mesh and the thickness.", "The moments are sizes, for each element's outermost atoms, however deep those lie. Each is within a sphere whose radius is about 0.4 of its atom's shortest bond, so a change in that bond at the face changes the value by that alone.", "The cut breaks 22.4 Co–Sn (2.59 Å), 22.4 Co–V (2.59 Å), 11.2 Co–Co (2.99 Å) and 11.2 V–Sn (2.99 Å) bonds per nm², for the two new faces together.", "The slab's two sides differ, so its energy and stress are their means, and any pair of numbers is in the order of the terminations.", "The slab is bare and stoichiometric. A learned potential (PET-OMat) chose its cut and starting positions, from which r²SCAN relaxed it, with its middle held. A reconstruction may have been missed, and no other thickness was tried.", "The values leave out spin–orbit coupling.", "The remaining notes are on the crystal's structure and ground state.", "r²SCAN can give a metal moments that are too large, or that the real one lacks, and can choose the wrong order."], "caution": "Some of these results are doubtful; see the notes after them.", "structure": {"cell": {"a": 5.975}, "sites": [["Co", "8c", 0.25, 0.25, 0.25], ["V", "4a", 0, 0, 0], ["Sn", "4b", 0.5, 0.5, 0.5]], "relaxed_in": "r²SCAN", "starting_structure": "a measured one from the Crystallography Open Database", "slab": {"atoms": 16, "thickness_A": 11.9, "surface_cell": {"a": 4.22, "b": 4.22, "gamma": 90.0}}}, "values": {"mean_surface_energy_J_per_m2": 2.16, "work_function_eV": [4.27, 4.24], "mean_tensile_surface_stress_averaged_over_directions_N_per_m": 2.3, "outer_atoms_move_out_from_slab_middle_A": [{"Co": -0.11}, {"V": -0.06, "Sn": 0.11}], "moment_within_spheres_of_topmost_atoms_μB": [{"Co": 1.42, "V": 1.07}, {"Co": 1.18, "V": 1.88}], "their_moment_within_spheres_in_the_crystal_μB": [{"Co": 1.2, "V": 0.77}, {"Co": 1.2, "V": 0.77}]}, "ground_state": {"method": "r²SCAN", "program": "dft", "energy_above_hull_meV_per_atom": 0, "magnetic_order": "ferromagnetic"}, "notes_on_the_results": {"notes": ["The slab was started in the crystal's magnetic order, and no other was tried, but the spins of some V atoms near a face turned over.", "Another cut of this face gives 2.27 J/m²."]}, "run_times": {"this_property": ["The learned potential PET-OMat, first guess at the structure, which DFT may not use (4 atoms): 11 s on 4 vCPUs (AMD EPYC).", "The learned potential PET-OMat, screening and relaxations of candidate slabs, 3 runs (at most 96 atoms): from 21 s (1 face) to 97 s (7 faces) on 16 vCPUs, summing to 2.6 min.", "r²SCAN relaxation in a fixed cell, with its SCF unconverged (20 atoms, 63 k-points, spin-polarised, cell with vacuum): 4.4 min on 16 vCPUs (AMD EPYC).", "r²SCAN relaxation in a fixed cell, 4 runs (spin-polarised, cell with vacuum): from 83 s (12 atoms, 81 k-points, 4 steps) to 27 min (20 atoms, 63 k-points, 7 steps) on 16 vCPUs (AMD EPYC), summing to 39 min.", "r²SCAN single point (20 atoms, 130 k-points, spin-polarised, cell with vacuum): 3.7 min on 16 vCPUs (AMD EPYC).", "r²SCAN single point, 3 runs (4 atoms, spin-polarised): from 77 s (3,211 k-points) to 4.9 min (4,030 k-points) on 4 vCPUs (AMD EPYC), summing to 8.3 min.", "r²SCAN single point, 6 runs (spin-polarised): from 25 s (16 atoms, 169 k-points, cell with vacuum) to 2.4 min (32 atoms, 100 k-points, cell with vacuum) on 16 vCPUs (AMD EPYC), summing to 7.9 min.", "r²SCAN relaxation in a fixed cell (32 atoms, 49 k-points, spin-polarised, cell with vacuum, 5 steps): 1.8 min on 16 vCPUs (AMD EPYC).", "Together these used 16 vCPU-hours.", "These runs were for 5 cuts of its faces together."]}}